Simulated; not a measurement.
{"property": "core-level binding energies and their shifts (XPS)", "surface": "Ir(111), with a quarter layer of O in fcc hollows (2×2)", "species": "MeNH2 (methylamine), adsorbed whole. Its N is bonded to 1 Ir of the surface. It donates 2 hydrogen bonds.", "structure_from": "r²SCAN+rVV10 in our DFT code relaxed it, after a search with a learned potential. It's the lowest structure found in which the adsorbate stays whole, and its reactions, which may lead lower, weren't searched for. In that functional it lies at -1.92 eV from the clean slab and the free adsorbate.", "series": ["Core levels after adsorption of ammonia and the methylamines on Ir(111), with a quarter layer of O in fcc hollows (2×2), changing the number of methyl groups", "Core levels after adsorption of ammonia and the primary amines, RNH2, on Ir(111), with a quarter layer of O in fcc hollows (2×2), changing the group R"], "slab": "The slab was cut from the bulk crystal, with 4 atomic layers. The lowest 2 are held at the bulk's places. Here its cell has 64 Ir, 4 O, C, N and 5 H in all, on 1.02 nm², which makes 0.98 of the added species per nm².", "definition": "A binding energy is the energy that takes one electron out of that atom's core shell, with the other electrons relaxed and the nuclei held, as in the main line of an X-ray photoelectron spectrum (XPS). It counts from the Fermi level. For a shift from a gas, the clean face's work function is added. A shift is this line less the other, so that a positive one is a higher binding energy. Its initial-state part is the change in the depth of the shell's Kohn–Sham level without a hole, and its final-state part is the rest, which is negative where the hole is better screened. Satellites, multiplets and vibrations are left out.", "method": "Plane-wave PAW DFT in VASP 6.6.1, in r²SCAN, RPBE and PBEsol, all on that one structure, with a cutoff of 450 eV, real-space projectors, Gaussian smearing of 0.15 eV, a shifted 3×3 mesh, and the Coulomb kernel cut off across the vacuum. The PAW files are Ir, O, C, N_GW and H. Each energy is the difference of two self-consistent total energies, with and without the hole (ΔSCF). The hole is spherical and has no spin, and the rest of the core is frozen. The runs have no spin. The electron goes to the Fermi level. Our own classical correction, for a charge and its mirror image with the calculated dipole, takes out the repulsion of the hole's periodic images. Charges are Bader's, from critic2, and count the hole's own. They're only a rough guide to a shift, since a hole makes its atom's basin swell, and the border between two atoms of one element moves easily. So a species' gain of Bader electrons overstates what the hole draws from the slab, most of all where its atom is bonded to the surface. A bond here is a distance within about 0.4 Å of the sum of two covalent radii.", "scale": "The calculation gives only differences, so each functional is made to match one measured line of each element, which no shift depends on: N 1s at 405.52 eV in NH3 gas (as given by Jana and Herbert, 2023); C 1s at 290.84 eV in CH4 gas (as given by Wang and Chong, 2025); Ir 4f7/2 at 60.8 eV from the Fermi level in iridium (as given by the X-Ray Data Booklet).", "known_errors": "Our lab check was on faces of metals, clean and with atoms or small molecules. r²SCAN missed 19 measured shifts of the substrate's own top atoms by 0.07 eV on average, or 20% of their mean size (RPBE by 0.06 eV and PBEsol by 0.06 eV), and by 0.1 at most, and had the right sign in 15 of the 15 of 0.2 eV or more. It missed 34 binding energies by 0.20 eV on average, or 0.05% (RPBE by 0.26 eV and PBEsol by 0.27 eV), and by 0.7 at most. In a change of those from one species or surface to another it missed by 0.29 eV, or 23% of the changes' mean size. That met our own marks. It had no case like this one, with such a species on this sort of substrate, so these values' errors may be larger. On the molecules by which we chose the PAW files, r²SCAN's shifts differed on average from those of all-electron PySCF, whose whole core relaxes, by 0.04 eV for N (1%; 8 molecules; 0.02 eV in the final-state part alone) and 0.05 eV for C (1%; 10 molecules; 0.03 eV in the final-state part alone). No all-electron calculation has tested the frozen core of Ir. In tests on Al, Cu or Ru, a line moved by 0.02 eV on average and 0.07 at most with the holes twice as far apart, at the same coverage (6 holes, in PBEsol); by 0.01 eV on average and 0.02 at most with a finer k-mesh (6 holes, in PBEsol); by 0.04 eV on average and 0.14 at most with a cutoff of 600 eV and exact projectors (6 holes, in r²SCAN). At the top of a tall species the holes' distance moved one by 0.11 eV. No thicker slab of a metal was tested. No shift of a surface species from a free molecule was checked against measurements, and such a one also has the error of the face's vacuum level. The lines are for this coverage, and include the field of the species in the other cells. In three PBEsol tests outside metals, a quarter of the coverage moved a line by 0.14 to 0.37 eV, or 14 to 27% of the species' change to the vacuum level. A line also depends on its structure: bonds 0.02 Å shorter moved one molecule's Hf 4f by 0.22 eV.", "substrate": {"about": "Its own lines are of a hole in a supercell of 64 atoms of the bulk crystal, at the slab's calculated lattice. The scales' crystals have lattices of their own, so even a pure metal's line can differ a little from the one that sets its scale.", "binding_energy_eV": {"Ir 4f7/2": {"r²SCAN": 60.81, "RPBE": 60.81, "PBEsol": 60.81}}, "clean_face's_work_function_eV": {"r²SCAN": 5.71, "RPBE": 5.47, "PBEsol": 5.73}, "work_function_with_the_species_in_r²SCAN_eV": 4.69}, "lines": [{"line": "N 1s", "atom": "N1", "which_is": "N in MeNH2, bonded to 2 H and C, and to Ir of the surface", "atoms_like_it_with_itself": 1, "bond_lengths_ang": {"H": [1.02, 1.02], "C": [1.48], "surface Ir": [2.15]}, "hydrogen_bonds": ["donated to O, 2.29 Å from the H", "donated to O, 2.30 Å from the H"], "height_over_the_clean_face's_outermost_heavy_atom_ang": 1.0, "binding_energy_eV": {"r²SCAN": 399.84, "RPBE": 399.93, "PBEsol": 399.91}, "shifts": [{"from": "free MeNH2's N bonded to 2 H and C", "eV": {"r²SCAN": 0.46, "RPBE": 0.32, "PBEsol": 0.5}, "initial-state_part_in_r²SCAN_eV": 3.74, "final-state_part_in_r²SCAN_eV": -3.28}], "in_r²SCAN": {"bader_charge_without_and_with_the_hole_e": [-1.14, -1.25], "species'_gain_of_bader_electrons_with_the_hole": 0.41, "correction_for_the_hole's_images_already_included_eV": -0.05}}, {"line": "C 1s", "atom": "C2", "which_is": "C in MeNH2, bonded to 3 H and N", "atoms_like_it_with_itself": 1, "bond_lengths_ang": {"H": [1.09, 1.09, 1.09], "N": [1.48]}, "height_over_the_clean_face's_outermost_heavy_atom_ang": 1.9, "binding_energy_eV": {"r²SCAN": 285.49, "RPBE": 285.57, "PBEsol": 285.46}, "shifts": [{"from": "free MeNH2's C bonded to 3 H and N", "eV": {"r²SCAN": -0.4, "RPBE": -0.53, "PBEsol": -0.41}, "initial-state_part_in_r²SCAN_eV": 1.88, "final-state_part_in_r²SCAN_eV": -2.28}], "in_r²SCAN": {"bader_charge_without_and_with_the_hole_e": [0.31, -0.8], "species'_gain_of_bader_electrons_with_the_hole": 0.33, "correction_for_the_hole's_images_already_included_eV": -0.13}}, {"line": "Ir 4f7/2", "atom": "Ir3", "which_is": "surface Ir bonded to 9 Ir, and to N of the species", "atoms_like_it_with_itself": 1, "bond_lengths_ang": {"Ir": "2.72 to 2.75", "species N": [2.15]}, "height_over_the_clean_face's_outermost_heavy_atom_ang": -1.2, "binding_energy_eV": {"r²SCAN": 60.55, "RPBE": 60.54, "PBEsol": 60.55}, "shifts": [{"from": "the substrate's own line", "eV": {"r²SCAN": -0.26, "RPBE": -0.27, "PBEsol": -0.26}, "initial-state_part_in_r²SCAN_eV": -0.38, "final-state_part_in_r²SCAN_eV": 0.12}], "in_r²SCAN": {"bader_charge_without_and_with_the_hole_e": [0.12, -0.04], "correction_for_the_hole's_images_already_included_eV": 0.0}}], "agreement_of_the_functionals": {"shifts_whose_sign_they_agree_on": 3, "shifts_whose_sign_they_disagree_on": 0, "their_mean_span": "0.11 eV, or 28% of the shifts' mean size"}, "clean_face's_top_atoms'_binding_energies_in_r²SCAN_eV": ["Ir bonded to O and 9 Ir, 1.2 Å deep: 60.71", "Ir bonded to 9 Ir, 1.3 Å deep: 60.08", "Ir bonded to 12 Ir, 3.4 Å deep: 60.88"], "structure": {"about": "In Å, with z along the outward normal. The atoms with lines are numbered, and the rest of the species and the slab's nearest atoms follow.", "cell_ang": [[10.844, 0.0, 0.0], [-5.422, 9.391, 0.0], [0.0, 0.0, 21.0]], "atoms": ["N1 0.00 0.00 0.00", "C2 0.99 0.58 0.93", "Ir3 0.23 0.13 -2.13", "H 0.68 0.41 1.96", "H 1.96 0.13 0.75", "H 1.07 1.65 0.74", "H -0.92 0.41 0.18", "H -0.09 -1.00 0.18", "O -2.46 1.68 -0.93", "O 0.23 -2.98 -0.93", "O 2.96 1.71 -0.96", "Ir 1.65 -2.20 -2.17", "Ir -1.19 -2.20 -2.18", "Ir -2.50 0.06 -2.18", "Ir -1.07 2.53 -2.16", "Ir 2.96 0.07 -2.17", "Ir 1.54 2.52 -2.17", "Ir 0.24 -1.43 -4.39", "Ir 1.58 0.90 -4.38", "Ir -1.11 0.91 -4.40"]}, "run_times": ["the ground state of a slab in VASP, in PBEsol and then RPBE and then r²SCAN (75 atoms): 2,048 s on 16 vCPUs (AMD EPYC).", "a core hole of a slab in VASP, in PBEsol and then RPBE and then r²SCAN, 3 runs (75 atoms): 2,722 to 3,133 s each on 16 vCPUs (AMD EPYC, Intel Xeon)."]}